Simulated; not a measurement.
{"formula": "Sc3Zn9Al2", "space_group": "Immm", "property": "plasma frequency and Fermi velocity", "method": {"name": "r²SCAN", "program": "The DFT code and BoltzTraP2 26.3.1", "known_error": "In our tests on 28 metals, its plasma frequencies missed the measured ones by 13% in the median and were mostly too high, most of all in the magnets Fe and FeSn, at 1.7 and 2.6 times the measured."}, "notes": ["BoltzTraP2 interpolated the bands from 1106 irreducible k-points. The sums over the Fermi surface are at 300 K, without spin–orbit coupling. The plasma frequency is Drude's, unscreened. All electrons are taken to have one mean free path λ, which isn't calculated. Correlations that make electrons heavier are left out."], "structure": {"cell": {"a": 4.117, "b": 9.122, "c": 12.105}, "sites": [["Sc", "2a", 0, 0, 0], ["Sc", "4i", 0, 0, 0.2938], ["Zn", "2d", 0.5, 0, 0.5], ["Zn", "8l", 0, 0.2793, 0.1411], ["Zn", "8l", 0, 0.3676, 0.3413], ["Al", "4h", 0, 0.1875, 0.5]], "relaxed_in": "r²SCAN", "starting_structure": "a calculated one from the Alexandria database"}, "values": {"plasma_frequency_eV": 4.18, "rms_fermi_velocity_1e5_m_per_s": 5.5, "resistivity_times_mean_free_path_1e-16_ohm_m2": 16.4, "lowest_plasma_frequency_eV": 3.76, "highest_plasma_frequency_eV": 4.78, "resistivity_times_mean_free_path_along_best_axis_1e-16_ohm_m2": 13.0, "resistivity_times_mean_free_path_along_worst_axis_1e-16_ohm_m2": 20.1}, "ground_state": {"method": "r²SCAN", "program": "dft", "energy_above_hull_meV_per_atom": 10, "magnetic_order": "none"}, "notes_on_the_results": {"notes": ["The plasma frequency is 4.78 eV along a, 3.92 along b and 3.76 along c, with a root mean square of 4.18. On their own k-mesh, these sums have 0.36 states per eV and atom at the Fermi level.", "The resistivity times λ is 13.0 × 10⁻¹⁶ Ω m² along a, 17.8 along b and 20.1 along c, with a harmonic mean of 16.4."]}, "run_times": {"this_property": ["r²SCAN single point with band energies, 7 runs (14 atoms, 288 k-points): from 11 s (bands at 64 k-points) to 40 s (bands at 1,106 k-points) on 16 vCPUs (AMD EPYC), summing to 3.0 min.", "BoltzTraP2, band interpolation and Boltzmann transport, 4 runs (14 atoms, 8 bands): from 4 s (64 irreducible k-points) to 11 s (1,106 irreducible k-points) on 4 vCPUs, summing to 24 s.", "Together these used 50 vCPU-minutes."]}}